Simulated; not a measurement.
{"formula": "CsS2O4", "space_group": "P2_1/c", "property": "Bader charges", "method": {"name": "r²SCAN, with Bader's analysis of the density", "program": "our DFT code", "known_error": "In our tests on over 100 crystals, our DFT code's and VASP's mean charges of an element differed by 0.01 e in the median, and by about 0.3 e at most, in perchlorates, where our DFT code's match a calculation with all the electrons."}, "notes": ["Sites are numbered by element in the order of the structure's list, and are given only where an element's atoms differ by 0.05 e or more.", "A Bader charge is not an oxidation state: in a salt it's usually smaller, and in an alloy it also counts how the atoms share the space.", "Our own script averages the atoms' charges, and gives any maximum of the density on a bond between two like atoms of a non-metal or metalloid to those atoms.", "The remaining notes are on the crystal's structure and ground state.", "The gap in r²SCAN is typically 20 to 30% too narrow, by our tests."], "values": {"mean_charges_e": {"Cs": 0.93, "S": 2.26, "O": -1.36}, "charges_of_unlike_sites_e": {"S1": 3.39, "S2": -0.22, "S3": 2.5, "S4": 3.36, "O1": -1.39, "O2": -1.38, "O3": -1.39, "O4": -1.38, "O5": -1.3, "O6": -1.29, "O7": -1.4, "O8": -1.37}, "mean_basin_volumes_Å3": {"Cs": 36.9, "S": 13.4, "O": 18.5}}, "structure": {"cell": {"a": 9.663, "b": 15.575, "c": 7.679, "beta": 98.3}, "sites": [["Cs", "4e", 0.0879, 0.1008, 0.2183], ["Cs", "4e", 0.4096, 0.6009, 0.1625], ["S", "4e", 0.0407, 0.6328, 0.8358], ["S", "4e", 0.2086, 0.7033, 0.7497], ["S", "4e", 0.3214, 0.1751, 0.7254], ["S", "4e", 0.3157, 0.6058, 0.6275], ["O", "4e", 0.0254, 0.0848, 0.8154], ["O", "4e", 0.0456, 0.2024, 0.6108], ["O", "4e", 0.1042, 0.5796, 0.9811], ["O", "4e", 0.2245, 0.576, 0.4725], ["O", "4e", 0.3396, 0.1139, 0.5886], ["O", "4e", 0.3488, 0.2362, 0.1859], ["O", "4e", 0.3528, 0.5392, 0.7591], ["O", "4e", 0.4351, 0.6556, 0.5849]], "relaxed_in": "r²SCAN", "starting_structure": "a calculated one from the Materials Project"}, "ground_state": {"method": "r²SCAN", "program": "our DFT code", "energy_above_hull_meV_per_atom": 35, "magnetic_order": "none"}, "notes_on_the_results": {"notes": ["The basins leave out 4% of the cell, where the density is under 0.001 electrons per bohr³."]}, "run_times": {"this_property": ["Our DFT code, r²SCAN single point with Bader charges (56 atoms, 40 k-points): 50 s on 16 vCPUs (AMD EPYC)."]}}